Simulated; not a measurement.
{"formula": "SrAg3Cd2", "space_group": "P6/mmm", "property": "Bader charges", "method": {"name": "r²SCAN, with Bader's analysis of the density", "program": "our DFT code", "known_error": "In our tests on over 100 crystals, our DFT code's and VASP's mean charges of an element differed by 0.01 e in the median, and by about 0.3 e at most, in perchlorates, where our DFT code's match a calculation with all the electrons."}, "notes": ["A Bader charge is not an oxidation state: in a salt it's usually smaller, and in an alloy it also counts how the atoms share the space.", "Our own script averages the atoms' charges, and gives any maximum of the density on a bond between two like atoms of a non-metal or metalloid to those atoms.", "Electrons between the atoms, as in an electride, count as an atom's unless the density has a maximum there."], "structure": {"cell": {"a": 5.852, "c": 4.621}, "sites": [["Sr", "1a", 0, 0, 0], ["Ag", "3g", 0.5, 0, 0.5], ["Cd", "2c", "1/3", "2/3", 0]], "relaxed_in": "r²SCAN", "starting_structure": "a calculated one from the Alexandria database"}, "values": {"mean_charges_e": {"Sr": 1.4, "Ag": -0.39, "Cd": -0.11}, "mean_basin_volumes_Å3": {"Sr": 21.1, "Ag": 23.9, "Cd": 22.2}}, "ground_state": {"method": "r²SCAN", "program": "our DFT code", "energy_above_hull_meV_per_atom": 2, "magnetic_order": "none"}, "run_times": {"this_property": ["Our DFT code, r²SCAN single point with Bader charges (6 atoms, 891 k-points): 17 s on 4 vCPUs (Intel Xeon)."]}}